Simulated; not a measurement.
{"material": "Li on 3C-SiC(001)", "family": "contacts to silicon carbide", "design": {"semiconductor": "3C-SiC", "face": "(001)", "contact": "Li"}, "name": "Li on 3C-SiC(001)", "semiconductor": "3C-SiC", "semiconductor_face": "(001)", "contact": "Li", "contact_structure": "bcc", "contact_space_group": "Im-3m", "spin": "none, so any magnetic order is left out", "terminating_element": null, "segregated_element": null, "method": "Periodic cells of alternating semiconductor and contact, each with two interfaces and its own orientation of the contact, which takes the strain. The learned potential PET-MAD chose each cell's endings and arrangement. Our DFT code then relaxed all but the semiconductor's middle in r²SCAN (PAW, 480 eV). A barrier joins r²SCAN's Fermi level to the bulk's HSE06 band edges through the electrostatic potential in that middle, with spin–orbit coupling in the valence edge. It and the interface energy are means of the cell's two interfaces. The interface energy is against the bulk semiconductor and the strained contact, whose strain energy is the learned potential's, at the chemical potentials given, which are in the middle of any range that is left free, and against the pure element for any added atoms. That with no reservoir has each cell at the potentials that favour it least, of those that the two crystals allow. A relaxation has settled once its forces are under 0.12 eV/Å and the next step promises under 0.03 eV, or once they are under 0.35 eV/Å and two steps have gained under 0.03 eV.", "check_against_measurements": {"summary": "This method failed its comparison with measurements on such contacts. Against 8 published barriers of cleanly laid or reacted contacts on bare 6H-SiC, it was 0.39 eV off (root mean square), and 0.18 eV too high on average. Seven more, on oxygen-covered 3C-SiC, were 0.71 eV too low. Over all 15, the difference between two contacts was 0.51 eV off, which is worse than the 0.41 eV of predicting none, and had the right sign in only 12 of 23 pairs that differ by 0.2 eV or more. Most compounds, and interface energies, are unchecked. The calculated gaps are 0.11 to 0.14 eV under the measured ones in Hara's thesis (Kyoto University). So these values are this method's, and aren't known to be a real contact's.", "properties": {}}, "notes": ["every interface is clean and at 0 K; the search lets the outer 3 to 4 Å of each crystal mix, which for a reactive metal can take up most or all of the contact, as that may be only 11 Å thick", "the search is short and can miss the lowest arrangement, and the barriers have no image lowering or band bending", "the k-mesh is shifted to leave out the zone's centre, so states at a band's very edge aren't sampled; a negative barrier means that the Fermi level lies in the band, and its size is rough", "VASP supplied the band edges' small steps from the k-mesh to the true extrema, and the spin–orbit shift"], "caution": "Some of these results are doubtful; see the notes after them.", "electron_barrier_eV": 0.35, "hole_barrier_eV": 1.87, "hse06_band_gap_eV": 2.22, "interface_energy_J_per_m2": 1.2, "interface_energy_with_no_reservoir_J_per_m2": 1.53, "values_are": "means over the cells", "cells_without_a_result": 0, "barrier_standard_error_eV": 0.16, "barrier_standard_error_is": "from the 0.27 eV by which such a contact's cells usually scatter", "chemical_potentials_against_the_elements_eV": {"Si": -0.36, "C": -0.36, "Li": 0.0}, "cells": [{"contact_face": "(110)", "contact_strains_percent": [2.3, -3.6], "area_angstrom2": 75.8, "formula": "C72Li44Si80", "electron_barrier_eV": 0.23, "hole_barrier_eV": 1.99, "interface_energy_J_per_m2": 1.08, "k_mesh": [4, 4, 1], "largest_force_eV_per_angstrom": 0.045, "relaxation_settled": true, "thickest_mixed_layer_angstrom": 0.0, "contact_atoms": 44, "contact_atoms_over_3.6_angstrom_from_the_semiconductors": 18, "structure_from_the_learned_potential": {"lattice_angstrom": [[6.157, 6.157, 0.0], [-6.157, 6.157, 0.0], [0.701, 2.005, 32.208]], "species": ["Li", "Li", "Li", "Li", "Li", "Li", "Li", "Li", "Li", "Li", "Li", "Li", "Li", "Si", "Si", "Si", "Si", "Si", "Si", "Si", "Si", "C", "C", "C", "C", "C", "C", "C", "C", "Si", "Si", "Si", "Si", "Si", "Si", "Si", "Si", "C", "C", "C", "C", "C", "C", "C", "C", "Si", "Si", "Si", "Si", "Si", "Si", "Si", "Si", "C", "C", "C", "C", "C", "C", "C", "C", "Si", "Si", "Si", "Si", "Si", "Si", "Si", "Si", "C", "C", "C", "C", "C", "C", "C", "C", "Si", "Si", "Si", "Si", "Si", "Si", "Si", "Si", "C", "C", "C", "C", "C", "C", "C", "C", "Si", "Si", "Si", "Si", "Si", "Si", "Si", "Si", "C", "C", "C", "C", "C", "C", "C", "C", "Si", "Si", "Si", "Si", "Si", "Si", "Si", "Si", "C", "C", "C", "C", "C", "C", "C", "C", "Si", "Si", "Si", "Si", "Si", "Si", "Si", "Si", "C", "C", "C", "C", "C", "C", "C", "C", "Si", "Si", "Si", "Si", "Si", "Si", "Si", "Si", "C", "C", "C", "C", "C", "C", "C", "C", "Si", "Si", "Si", "Si", "Si", "Si", "Si", "Si", "Li", "Li", "Li", "Li", "Li", "Li", "Li", "Li", "Li", "Li", "Li", "Li", "Li", "Li", "Li", "Li", "Li", "Li", "Li", "Li", "Li", "Li", "Li", "Li", "Li", "Li", "Li", "Li", "Li", "Li", "Li"], "cartesian_positions_angstrom": [[1.771, 10.332, -13.072], [-1.531, 4.944, -13.032], [2.388, 4.827, -12.993], [3.522, 7.832, -12.958], [-3.42, 7.488, -12.947], [-1.207, 9.518, -12.884], [0.419, 7.146, -12.747], [5.892, 6.131, -12.55], [0.309, 2.887, -12.512], [3.085, 6.174, -10.889], [-3.081, 6.084, -10.877], [-3.061, 3.142, -10.874], [3.044, 3.095, -10.894], [-1.207, 7.698, -10.412], [1.205, 4.628, -10.368], [-1.207, 1.549, -10.359], [1.175, 10.78, -10.364], [1.229, 7.71, -10.362], [1.216, 1.535, -10.348], [-1.186, 4.614, -10.345], [-1.221, 10.777, -10.332], [-1.52, 6.172, -9.286], [-1.525, 9.225, -9.276], [1.525, 3.084, -9.263], [1.524, 6.17, -9.27], [1.519, 9.242, -9.275], [-4.638, 6.155, -9.268], [4.627, 6.167, -9.261], [-1.521, 3.081, -9.262], [-3.075, 6.164, -8.19], [-3.078, 9.235, -8.184], [-3.08, 3.084, -8.183], [3.073, 6.163, -8.179], [0.0, 6.168, -8.148], [-0.002, 9.235, -8.144], [0.004, 3.084, -8.138], [6.156, 6.161, -8.137], [-3.078, 4.624, -7.107], [-3.079, 7.696, -7.101], [3.08, 4.619, -7.102], [3.075, 7.703, -7.1], [-0.001, 4.627, -7.076], [-0.001, 10.775, -7.075], [-0.001, 7.701, -7.071], [-0.0, 1.543, -7.069], [-1.543, 4.622, -5.989], [1.543, 4.621, -5.988], [-4.613, 4.62, -5.989], [-1.544, 7.698, -5.986], [4.614, 4.618, -5.987], [1.542, 7.699, -5.985], [4.612, 7.7, -5.985], [-4.613, 7.697, -5.986], [-1.543, 3.083, -4.905], [-1.543, 6.158, -4.904], [-4.615, 6.158, -4.905], [1.542, 3.081, -4.906], [1.542, 6.159, -4.905], [1.542, 9.239, -4.905], [-1.543, 9.237, -4.904], [4.614, 6.158, -4.905], [0.0, 0.0, -3.81], [0.0, 3.079, -3.81], [-3.079, 3.079, -3.81], [-3.079, 6.157, -3.81], [3.079, 3.079, -3.81], [3.079, 6.157, -3.81], [0.0, 6.157, -3.81], [0.0, 9.236, -3.81], [0.0, 1.539, -2.721], [0.0, 4.618, -2.721], [-3.079, 4.618, -2.721], [-3.079, 7.696, -2.721], [3.079, 4.618, -2.721], [3.079, 7.696, -2.721], [0.0, 7.696, -2.721], [0.0, 10.775, -2.721], [1.539, 10.775, -1.633], [1.539, 1.539, -1.633], [4.618, 7.696, -1.633], [-1.539, 4.618, -1.633], [-1.539, 7.696, -1.633], [4.618, 4.618, -1.633], [1.539, 4.618, -1.633], [1.539, 7.696, -1.633], [-4.618, 6.157, -0.544], [1.539, 3.079, -0.544], [-1.539, 3.079, -0.544], [-1.539, 6.157, -0.544], [-1.539, 9.236, -0.544], [4.618, 6.157, -0.544], [1.539, 6.157, -0.544], [1.539, 9.236, -0.544], [-3.079, 3.079, 0.544], [-3.079, 6.157, 0.544], [0.0, 0.0, 0.544], [0.0, 3.079, 0.544], [0.0, 6.157, 0.544], [0.0, 9.236, 0.544], [3.079, 3.079, 0.544], [3.079, 6.157, 0.544], [-3.079, 4.618, 1.633], [-3.079, 7.696, 1.633], [0.0, 1.539, 1.633], [0.0, 4.618, 1.633], [0.0, 7.696, 1.633], [0.0, 10.775, 1.633], [3.079, 4.618, 1.633], [3.079, 7.696, 1.633], [4.618, 7.696, 2.721], [-1.539, 4.618, 2.721], [-4.618, 4.618, 2.721], [1.539, 1.539, 2.721], [1.539, 4.618, 2.721], [1.539, 7.696, 2.721], [-1.539, 7.696, 2.721], [4.618, 4.618, 2.721], [-1.539, 3.079, 3.81], [-1.539, 6.157, 3.81], [-4.618, 6.157, 3.81], [1.539, 3.079, 3.81], [1.539, 6.157, 3.81], [1.539, 9.236, 3.81], [-1.539, 9.236, 3.81], [4.618, 6.157, 3.81], [0.001, -0.005, 4.893], [-0.0, 3.08, 4.892], [-3.079, 3.08, 4.893], [-3.078, 6.152, 4.892], [3.08, 3.08, 4.892], [3.08, 6.152, 4.892], [-0.0, 6.151, 4.892], [0.0, 9.237, 4.892], [-3.077, 7.694, 5.978], [-0.002, 7.694, 5.978], [0.003, 1.537, 5.98], [3.078, 7.693, 5.98], [-3.081, 4.617, 6.007], [0.003, 10.772, 6.008], [-0.002, 4.615, 6.005], [3.083, 4.616, 6.005], [1.543, 1.541, 7.05], [1.537, 7.687, 7.049], [-1.538, 1.536, 7.049], [-1.54, 7.692, 7.05], [1.541, 4.614, 7.083], [-1.541, 4.615, 7.087], [-1.535, 10.771, 7.09], [-4.617, 4.614, 7.094], [4.624, 6.169, 8.179], [-1.542, 3.061, 8.176], [1.53, 6.162, 8.176], [1.551, 3.066, 8.173], [1.542, 9.211, 8.178], [-1.532, 9.216, 8.18], [-4.621, 6.174, 8.181], [-1.547, 6.168, 8.178], [0.014, 8.88, 9.26], [3.079, 6.471, 9.26], [0.006, 2.758, 9.257], [-3.094, 6.497, 9.262], [3.077, 8.872, 9.268], [0.004, 0.362, 9.274], [-3.058, 8.906, 9.277], [-0.019, 6.478, 9.28], [1.53, 10.761, 9.822], [1.546, 4.615, 9.769], [-1.474, 10.791, 9.795], [-1.594, 4.593, 9.779], [-1.502, 1.583, 11.438], [1.484, 7.252, 11.487], [1.74, 2.049, 11.532], [-2.178, 6.54, 11.774], [-0.039, 4.442, 11.878], [3.15, 4.808, 11.884], [-0.654, 9.029, 11.873], [-3.291, 3.808, 11.947], [0.288, 11.738, 11.944], [0.204, 1.857, 14.21], [4.946, 5.234, 14.366], [-2.536, 8.677, 14.242], [-1.724, 3.99, 14.423], [3.027, 7.373, 14.21], [1.593, 4.569, 14.417], [-3.867, 5.97, 14.171], [0.95, 9.442, 14.305], [-0.305, 6.712, 14.158], [-1.347, 1.552, 16.899], [3.292, 5.041, 16.843], [1.978, 2.213, 16.848], [-3.549, 3.552, 16.846], [1.239, 7.062, 16.802], [-0.027, 4.312, 16.966], [-5.467, 5.66, 16.666], [-0.814, 9.139, 16.858], [-2.094, 6.301, 16.605]]}, "structure_relaxed_in_r2scan": {"lattice_angstrom": [[6.157, 6.157, 0.0], [-6.157, 6.157, 0.0], [0.657, 2.007, 31.98]], "species": ["Li", "Li", "Li", "Li", "Li", "Li", "Li", "Li", "Li", "Li", "Li", "Li", "Li", "Si", "Si", "Si", "Si", "Si", "Si", "Si", "Si", "C", "C", "C", "C", "C", "C", "C", "C", "Si", "Si", "Si", "Si", "Si", "Si", "Si", "Si", "C", "C", "C", "C", "C", "C", "C", "C", "Si", "Si", "Si", "Si", "Si", "Si", "Si", "Si", "C", "C", "C", "C", "C", "C", "C", "C", "Si", "Si", "Si", "Si", "Si", "Si", "Si", "Si", "C", "C", "C", "C", "C", "C", "C", "C", "Si", "Si", "Si", "Si", "Si", "Si", "Si", "Si", "C", "C", "C", "C", "C", "C", "C", "C", "Si", "Si", "Si", "Si", "Si", "Si", "Si", "Si", "C", "C", "C", "C", "C", "C", "C", "C", "Si", "Si", "Si", "Si", "Si", "Si", "Si", "Si", "C", "C", "C", "C", "C", "C", "C", "C", "Si", "Si", "Si", "Si", "Si", "Si", "Si", "Si", "C", "C", "C", "C", "C", "C", "C", "C", "Si", "Si", "Si", "Si", "Si", "Si", "Si", "Si", "C", "C", "C", "C", "C", "C", "C", "C", "Si", "Si", "Si", "Si", "Si", "Si", "Si", "Si", "Li", "Li", "Li", "Li", "Li", "Li", "Li", "Li", "Li", "Li", "Li", "Li", "Li", "Li", "Li", "Li", "Li", "Li", "Li", "Li", "Li", "Li", "Li", "Li", "Li", "Li", "Li", "Li", "Li", "Li", "Li"], "cartesian_positions_angstrom": [[1.801, 10.441, -13.023], [-1.515, 4.914, -12.997], [2.196, 4.86, -12.924], [3.472, 7.789, -12.864], [-3.352, 7.574, -12.849], [-1.328, 9.813, -12.902], [0.312, 7.42, -12.746], [5.96, 6.224, -12.44], [0.275, 2.868, -12.416], [3.096, 6.134, -10.865], [-3.077, 6.064, -10.873], [-3.065, 3.142, -10.863], [3.055, 3.109, -10.862], [-1.204, 7.696, -10.412], [1.2, 4.614, -10.367], [-1.206, 1.544, -10.362], [1.177, 10.769, -10.376], [1.233, 7.696, -10.37], [1.233, 1.526, -10.348], [-1.169, 4.608, -10.36], [-1.204, 10.768, -10.342], [-1.516, 6.164, -9.279], [-1.519, 9.218, -9.265], [1.528, 3.072, -9.246], [1.526, 6.16, -9.261], [1.519, 9.23, -9.265], [-4.633, 6.146, -9.258], [4.633, 6.158, -9.257], [-1.52, 3.074, -9.256], [-3.071, 6.155, -8.194], [-3.074, 9.228, -8.184], [-3.079, 3.077, -8.189], [3.077, 6.156, -8.184], [0.001, 6.159, -8.15], [0.001, 9.228, -8.143], [0.004, 3.074, -8.139], [6.159, 6.154, -8.14], [-3.075, 4.617, -7.1], [-3.075, 7.69, -7.096], [3.082, 4.615, -7.097], [3.077, 7.696, -7.096], [-0.0, 4.619, -7.066], [0.0, 10.77, -7.065], [0.001, 7.693, -7.061], [0.0, 1.535, -7.06], [-1.542, 4.618, -5.989], [1.544, 4.617, -5.99], [-4.612, 4.616, -5.99], [-1.542, 7.694, -5.988], [4.615, 4.615, -5.988], [1.544, 7.694, -5.988], [4.613, 7.694, -5.987], [-4.612, 7.693, -5.988], [-1.543, 3.078, -4.901], [-1.543, 6.156, -4.899], [-4.613, 6.155, -4.9], [1.544, 3.078, -4.901], [1.544, 6.156, -4.9], [1.544, 9.234, -4.9], [-1.543, 9.234, -4.9], [4.614, 6.155, -4.9], [0.0, 0.0, -3.81], [0.0, 3.079, -3.81], [-3.079, 3.079, -3.81], [-3.079, 6.157, -3.81], [3.079, 3.079, -3.81], [3.079, 6.157, -3.81], [0.0, 6.157, -3.81], [0.0, 9.236, -3.81], [0.0, 1.539, -2.721], [0.0, 4.618, -2.721], [-3.079, 4.618, -2.721], [-3.079, 7.696, -2.721], [3.079, 4.618, -2.721], [3.079, 7.696, -2.721], [0.0, 7.696, -2.721], [0.0, 10.775, -2.721], [1.539, 10.775, -1.633], [1.539, 1.539, -1.633], [4.618, 7.696, -1.633], [-1.539, 4.618, -1.633], [-1.539, 7.696, -1.633], [4.618, 4.618, -1.633], [1.539, 4.618, -1.633], [1.539, 7.696, -1.633], [-4.618, 6.157, -0.544], [1.539, 3.079, -0.544], [-1.539, 3.079, -0.544], [-1.539, 6.157, -0.544], [-1.539, 9.236, -0.544], [4.618, 6.157, -0.544], [1.539, 6.157, -0.544], [1.539, 9.236, -0.544], [-3.079, 3.079, 0.544], [-3.079, 6.157, 0.544], [0.0, 0.0, 0.544], [0.0, 3.079, 0.544], [0.0, 6.157, 0.544], [0.0, 9.236, 0.544], [3.079, 3.079, 0.544], [3.079, 6.157, 0.544], [-3.079, 4.618, 1.633], [-3.079, 7.696, 1.633], [0.0, 1.539, 1.633], [0.0, 4.618, 1.633], [0.0, 7.696, 1.633], [0.0, 10.775, 1.633], [3.079, 4.618, 1.633], [3.079, 7.696, 1.633], [4.618, 7.696, 2.721], [-1.539, 4.618, 2.721], [-4.618, 4.618, 2.721], [1.539, 1.539, 2.721], [1.539, 4.618, 2.721], [1.539, 7.696, 2.721], [-1.539, 7.696, 2.721], [4.618, 4.618, 2.721], [-1.539, 3.079, 3.81], [-1.539, 6.157, 3.81], [-4.618, 6.157, 3.81], [1.539, 3.079, 3.81], [1.539, 6.157, 3.81], [1.539, 9.236, 3.81], [-1.539, 9.236, 3.81], [4.618, 6.157, 3.81], [0.001, -0.005, 4.901], [-0.001, 3.081, 4.899], [-3.079, 3.082, 4.901], [-3.079, 6.153, 4.9], [3.08, 3.081, 4.899], [3.08, 6.153, 4.9], [-0.0, 6.154, 4.898], [0.001, 9.239, 4.9], [-3.078, 7.696, 5.975], [0.001, 7.696, 5.975], [0.0, 1.538, 5.978], [3.08, 7.696, 5.978], [-3.083, 4.618, 6.011], [0.004, 10.773, 6.012], [-0.003, 4.617, 6.005], [3.084, 4.616, 6.007], [1.541, 1.541, 7.057], [1.54, 7.693, 7.058], [-1.538, 1.538, 7.061], [-1.538, 7.696, 7.054], [1.54, 4.616, 7.09], [-1.543, 4.617, 7.098], [-1.534, 10.772, 7.104], [-4.618, 4.616, 7.113], [4.627, 6.172, 8.18], [-1.545, 3.063, 8.175], [1.537, 6.166, 8.166], [1.545, 3.066, 8.165], [1.539, 9.211, 8.185], [-1.531, 9.212, 8.178], [-4.616, 6.18, 8.186], [-1.544, 6.176, 8.172], [0.008, 8.874, 9.289], [3.081, 6.475, 9.277], [0.002, 2.764, 9.276], [-3.082, 6.51, 9.281], [3.074, 8.875, 9.296], [0.008, 0.364, 9.298], [-3.067, 8.919, 9.283], [-0.009, 6.466, 9.283], [1.535, 10.772, 9.814], [1.55, 4.618, 9.746], [-1.475, 10.788, 9.781], [-1.596, 4.602, 9.761], [-1.49, 1.59, 11.38], [1.458, 7.191, 11.451], [1.767, 2.122, 11.505], [-2.266, 6.47, 11.809], [-0.041, 4.438, 11.79], [3.169, 4.843, 11.835], [-0.603, 9.08, 11.878], [-3.28, 3.74, 11.914], [0.257, 11.773, 11.921], [0.24, 1.89, 14.166], [4.95, 5.227, 14.339], [-2.567, 8.681, 14.173], [-1.704, 4.001, 14.366], [3.066, 7.398, 14.154], [1.588, 4.627, 14.346], [-3.889, 5.931, 14.136], [0.962, 9.412, 14.28], [-0.327, 6.703, 14.095], [-1.364, 1.547, 16.751], [3.22, 5.071, 16.718], [1.952, 2.245, 16.739], [-3.545, 3.55, 16.719], [1.208, 7.097, 16.651], [-0.076, 4.329, 16.86], [-5.446, 5.652, 16.556], [-0.894, 9.151, 16.733], [-2.1, 6.332, 16.467]]}}, {"contact_face": "(211)", "contact_strains_percent": [2.3, -6.1], "area_angstrom2": 56.9, "formula": "C54Li33Si61", "electron_barrier_eV": 0.41, "hole_barrier_eV": 1.82, "interface_energy_J_per_m2": 1.14, "rough_electron_barriers_at_the_semiconductors_upper_and_lower_faces_from_the_field_in_its_middle_eV": [0.35, 0.46], "k_mesh": [4, 4, 1], "largest_force_eV_per_angstrom": 0.05, "relaxation_settled": true, "thickest_mixed_layer_angstrom": 0.9, "contact_atoms": 33, "contact_atoms_over_3.6_angstrom_from_the_semiconductors": 12, "structure_from_the_learned_potential": {"lattice_angstrom": [[6.157, 0.0, 0.0], [0.0, 9.236, 0.0], [-1.546, -0.019, 31.993]], "species": ["Li", "Li", "Li", "Li", "Li", "Li", "Li", "Li", "Li", "Li", "Si", "Si", "Si", "Si", "Si", "Si", "C", "C", "C", "C", "C", "C", "Si", "Si", "Si", "Si", "Si", "Si", "C", "C", "C", "C", "C", "C", "Si", "Si", "Si", "Si", "Si", "Si", "C", "C", "C", "C", "C", "C", "Si", "Si", "Si", "Si", "Si", "Si", "C", "C", "C", "C", "C", "C", "Si", "Si", "Si", "Si", "Si", "Si", "C", "C", "C", "C", "C", "C", "Si", "Si", "Si", "Si", "Si", "Si", "C", "C", "C", "C", "C", "C", "Si", "Si", "Si", "Si", "Si", "Si", "C", "C", "C", "C", "C", "C", "Si", "Si", "Si", "Si", "Si", "Si", "C", "C", "C", "C", "C", "C", "Si", "Si", "Si", "Si", "Si", "Si", "C", "C", "C", "C", "C", "C", "Si", "Si", "Si", "Si", "Si", "Si", "Li", "Li", "Li", "Li", "Li", "Li", "Si", "Li", "Li", "Li", "Li", "Li", "Li", "Li", "Li", "Li", "Li", "Li", "Li", "Li", "Li", "Li", "Li", "Li"], "cartesian_positions_angstrom": [[1.47, 7.155, -13.165], [1.48, 2.099, -13.157], [4.584, 7.074, -13.089], [4.569, 2.175, -13.081], [0.015, 4.62, -12.749], [3.039, 4.643, -12.652], [3.072, -0.006, -12.306], [6.14, 9.245, -11.599], [6.157, 3.01, -10.835], [6.157, 6.237, -10.839], [1.849, 4.621, -10.392], [4.295, 4.621, -10.402], [1.859, 7.742, -10.348], [1.859, 1.501, -10.347], [4.296, 1.502, -10.341], [4.297, 7.741, -10.343], [1.555, 6.163, -9.289], [1.555, 3.081, -9.288], [4.599, 3.086, -9.29], [4.599, 6.16, -9.291], [1.557, 0.004, -9.228], [4.602, 0.004, -9.228], [-0.001, 3.082, -8.19], [-0.002, 6.163, -8.191], [6.158, 0.004, -8.184], [3.079, 6.162, -8.156], [3.079, 3.081, -8.155], [3.079, 9.239, -8.114], [-0.001, 4.622, -7.111], [-0.0, 1.548, -7.101], [-0.0, 7.694, -7.101], [3.077, 4.621, -7.082], [3.078, 1.552, -7.065], [3.078, 7.689, -7.065], [4.621, 4.62, -5.992], [1.535, 4.62, -5.992], [4.624, 7.694, -5.986], [4.624, 1.546, -5.987], [1.533, 1.546, -5.986], [1.533, 7.694, -5.986], [1.535, 3.083, -4.903], [1.535, 6.156, -4.904], [1.535, 0.002, -4.906], [4.621, 3.083, -4.904], [4.621, 6.156, -4.904], [4.621, 0.002, -4.906], [3.079, 0.0, -3.81], [3.079, 3.079, -3.81], [3.079, 6.157, -3.81], [6.157, 0.0, -3.81], [6.157, 3.079, -3.81], [6.157, 6.157, -3.81], [3.079, 1.539, -2.721], [3.079, 4.618, -2.721], [3.079, 7.696, -2.721], [6.157, 1.539, -2.721], [6.157, 4.618, -2.721], [6.157, 7.696, -2.721], [4.618, 7.696, -1.633], [4.618, 1.539, -1.633], [4.618, 4.618, -1.633], [1.539, 7.696, -1.633], [1.539, 1.539, -1.633], [1.539, 4.618, -1.633], [4.618, 0.0, -0.544], [4.618, 3.079, -0.544], [4.618, 6.157, -0.544], [1.539, 0.0, -0.544], [1.539, 3.079, -0.544], [1.539, 6.157, -0.544], [0.0, 6.157, 0.544], [0.0, 0.0, 0.544], [0.0, 3.079, 0.544], [3.079, 6.157, 0.544], [3.079, 0.0, 0.544], [3.079, 3.079, 0.544], [0.0, 7.696, 1.633], [0.0, 1.539, 1.633], [0.0, 4.618, 1.633], [3.079, 7.696, 1.633], [3.079, 1.539, 1.633], [3.079, 4.618, 1.633], [1.539, 4.618, 2.721], [1.539, 7.696, 2.721], [1.539, 1.539, 2.721], [4.618, 4.618, 2.721], [4.618, 7.696, 2.721], [4.618, 1.539, 2.721], [1.539, 6.157, 3.81], [1.539, 0.0, 3.81], [1.539, 3.079, 3.81], [4.618, 6.157, 3.81], [4.618, 0.0, 3.81], [4.618, 3.079, 3.81], [3.079, 3.067, 4.892], [3.079, 6.165, 4.892], [3.079, -0.003, 4.903], [6.157, 3.065, 4.892], [6.158, 6.167, 4.893], [6.158, -0.001, 4.904], [6.157, 4.615, 5.951], [3.078, 4.616, 5.953], [3.078, 1.526, 6.012], [-0.001, 1.524, 6.016], [3.078, 7.704, 6.013], [6.156, 7.708, 6.016], [4.618, 4.614, 7.013], [1.538, 4.614, 7.013], [1.541, 1.535, 7.105], [4.615, 1.536, 7.106], [4.616, 7.694, 7.107], [1.541, 7.693, 7.107], [4.62, 3.099, 8.133], [1.534, 3.098, 8.132], [4.62, 6.13, 8.133], [1.536, 6.129, 8.133], [1.544, -0.003, 8.254], [4.612, -0.003, 8.255], [3.077, 3.368, 9.192], [3.079, 5.853, 9.192], [6.157, 5.875, 9.196], [6.156, 3.347, 9.198], [3.077, -0.004, 9.355], [0.0, -0.007, 9.355], [1.572, 7.28, 10.728], [4.582, 7.278, 10.728], [1.573, 1.95, 10.733], [4.584, 1.949, 10.73], [-0.035, 4.611, 11.472], [3.038, 4.611, 11.447], [3.077, 9.23, 11.768], [0.001, 9.231, 11.859], [3.088, 6.953, 13.184], [3.092, 2.27, 13.187], [6.177, 6.777, 13.512], [6.179, 2.452, 13.525], [4.53, 9.227, 14.162], [4.524, 4.615, 14.241], [1.654, 9.228, 14.151], [1.64, 4.615, 14.271], [4.587, 6.892, 16.07], [4.587, 2.328, 16.072], [1.593, 6.933, 16.134], [1.593, 2.291, 16.131], [3.071, 4.608, 16.945], [3.129, 9.229, 17.019], [6.178, 4.608, 16.86], [6.201, 9.23, 16.792]]}, "structure_relaxed_in_r2scan": {"lattice_angstrom": [[6.157, 0.0, 0.0], [0.0, 9.236, 0.0], [-1.561, -0.013, 32.079]], "species": ["Li", "Li", "Li", "Li", "Li", "Li", "Li", "Li", "Li", "Li", "Si", "Si", "Si", "Si", "Si", "Si", "C", "C", "C", "C", "C", "C", "Si", "Si", "Si", "Si", "Si", "Si", "C", "C", "C", "C", "C", "C", "Si", "Si", "Si", "Si", "Si", "Si", "C", "C", "C", "C", "C", "C", "Si", "Si", "Si", "Si", "Si", "Si", "C", "C", "C", "C", "C", "C", "Si", "Si", "Si", "Si", "Si", "Si", "C", "C", "C", "C", "C", "C", "Si", "Si", "Si", "Si", "Si", "Si", "C", "C", "C", "C", "C", "C", "Si", "Si", "Si", "Si", "Si", "Si", "C", "C", "C", "C", "C", "C", "Si", "Si", "Si", "Si", "Si", "Si", "C", "C", "C", "C", "C", "C", "Si", "Si", "Si", "Si", "Si", "Si", "C", "C", "C", "C", "C", "C", "Si", "Si", "Si", "Si", "Si", "Si", "Li", "Li", "Li", "Li", "Li", "Li", "Si", "Li", "Li", "Li", "Li", "Li", "Li", "Li", "Li", "Li", "Li", "Li", "Li", "Li", "Li", "Li", "Li", "Li"], "cartesian_positions_angstrom": [[1.436, 7.228, -13.1], [1.438, 2.017, -13.099], [4.634, 7.149, -13.026], [4.634, 2.095, -13.025], [0.02, 4.62, -12.652], [3.047, 4.622, -12.621], [3.08, 0.004, -12.2], [6.145, 9.238, -11.526], [6.157, 3.021, -10.776], [6.157, 6.217, -10.777], [1.842, 4.618, -10.387], [4.31, 4.619, -10.392], [1.857, 7.724, -10.379], [1.856, 1.514, -10.378], [4.3, 1.513, -10.368], [4.299, 7.724, -10.368], [1.56, 6.16, -9.279], [1.56, 3.077, -9.279], [4.596, 3.079, -9.277], [4.596, 6.158, -9.278], [1.556, 0.001, -9.258], [4.601, 0.001, -9.253], [-0.0, 3.076, -8.19], [-0.0, 6.161, -8.19], [6.158, 0.0, -8.211], [3.078, 6.16, -8.152], [3.077, 3.077, -8.152], [3.077, 9.236, -8.141], [0.0, 4.618, -7.103], [0.0, 1.538, -7.1], [0.0, 7.698, -7.1], [3.078, 4.618, -7.069], [3.078, 1.543, -7.063], [3.078, 7.694, -7.062], [4.621, 4.618, -5.991], [1.535, 4.618, -5.99], [4.624, 7.696, -5.991], [4.624, 1.54, -5.991], [1.533, 1.54, -5.99], [1.533, 7.696, -5.99], [1.535, 3.079, -4.9], [1.535, 6.156, -4.9], [1.535, 0.0, -4.901], [4.622, 3.079, -4.901], [4.622, 6.157, -4.901], [4.622, 0.0, -4.901], [3.079, 0.0, -3.81], [3.079, 3.079, -3.81], [3.079, 6.157, -3.81], [6.157, 0.0, -3.81], [6.157, 3.079, -3.81], [6.157, 6.157, -3.81], [3.079, 1.539, -2.721], [3.079, 4.618, -2.721], [3.079, 7.696, -2.721], [6.157, 1.539, -2.721], [6.157, 4.618, -2.721], [6.157, 7.696, -2.721], [4.618, 7.696, -1.633], [4.618, 1.539, -1.633], [4.618, 4.618, -1.633], [1.539, 7.696, -1.633], [1.539, 1.539, -1.633], [1.539, 4.618, -1.633], [4.618, 0.0, -0.544], [4.618, 3.079, -0.544], [4.618, 6.157, -0.544], [1.539, 0.0, -0.544], [1.539, 3.079, -0.544], [1.539, 6.157, -0.544], [0.0, 6.157, 0.544], [0.0, 0.0, 0.544], [0.0, 3.079, 0.544], [3.079, 6.157, 0.544], [3.079, 0.0, 0.544], [3.079, 3.079, 0.544], [0.0, 7.696, 1.633], [0.0, 1.539, 1.633], [0.0, 4.618, 1.633], [3.079, 7.696, 1.633], [3.079, 1.539, 1.633], [3.079, 4.618, 1.633], [1.539, 4.618, 2.721], [1.539, 7.696, 2.721], [1.539, 1.539, 2.721], [4.618, 4.618, 2.721], [4.618, 7.696, 2.721], [4.618, 1.539, 2.721], [1.539, 6.157, 3.81], [1.539, 0.0, 3.81], [1.539, 3.079, 3.81], [4.618, 6.157, 3.81], [4.618, 0.0, 3.81], [4.618, 3.079, 3.81], [3.078, 3.07, 4.895], [3.078, 6.166, 4.895], [3.078, -0.001, 4.905], [6.157, 3.067, 4.894], [6.157, 6.168, 4.894], [6.157, -0.0, 4.906], [6.157, 4.618, 5.944], [3.078, 4.618, 5.957], [3.078, 1.532, 6.006], [-0.001, 1.526, 6.012], [3.078, 7.703, 6.007], [6.156, 7.709, 6.012], [4.624, 4.617, 7.016], [1.533, 4.617, 7.018], [1.542, 1.539, 7.105], [4.613, 1.538, 7.105], [4.613, 7.696, 7.106], [1.542, 7.696, 7.106], [4.626, 3.104, 8.125], [1.531, 3.103, 8.126], [4.625, 6.13, 8.126], [1.532, 6.131, 8.127], [1.544, -0.0, 8.253], [4.607, -0.0, 8.253], [3.08, 3.348, 9.207], [3.08, 5.88, 9.208], [6.156, 5.956, 9.224], [6.156, 3.275, 9.223], [3.074, 0.004, 9.388], [-0.003, 0.001, 9.373], [1.603, 7.276, 10.859], [4.553, 7.286, 10.874], [1.604, 1.956, 10.864], [4.554, 1.946, 10.878], [-0.008, 4.614, 11.476], [3.072, 4.614, 11.446], [3.051, 9.232, 11.786], [0.021, 9.232, 11.891], [3.094, 6.966, 13.251], [3.095, 2.259, 13.257], [6.193, 6.725, 13.619], [6.194, 2.5, 13.624], [4.548, 9.229, 14.119], [4.515, 4.612, 14.245], [1.635, 9.229, 14.129], [1.685, 4.613, 14.313], [4.58, 6.877, 16.158], [4.58, 2.344, 16.161], [1.59, 6.896, 16.239], [1.591, 2.325, 16.24], [3.098, 4.61, 17.08], [3.122, 9.228, 17.073], [6.146, 4.61, 16.968], [6.2, 9.228, 16.844]]}}, {"contact_face": "(100)", "contact_strains_percent": [-1.0, -1.0], "area_angstrom2": 47.4, "formula": "C45Li28Si51", "electron_barrier_eV": 0.42, "hole_barrier_eV": 1.81, "interface_energy_J_per_m2": 1.37, "rough_electron_barriers_at_the_semiconductors_upper_and_lower_faces_from_the_field_in_its_middle_eV": [0.29, 0.55], "k_mesh": [4, 4, 1], "largest_force_eV_per_angstrom": 0.048, "relaxation_settled": true, "thickest_mixed_layer_angstrom": 1.0, "contact_atoms": 28, "contact_atoms_over_3.6_angstrom_from_the_semiconductors": 15, "structure_from_the_learned_potential": {"lattice_angstrom": [[3.079, 6.157, 0.0], [-6.157, 3.079, 0.0], [-3.886, -1.151, 33.693]], "species": ["Li", "Li", "Li", "Li", "Si", "Li", "Li", "Si", "Si", "Si", "Si", "Si", "C", "C", "C", "C", "C", "Si", "Si", "Si", "Si", "Si", "C", "C", "C", "C", "C", "Si", "Si", "Si", "Si", "Si", "C", "C", "C", "C", "C", "Si", "Si", "Si", "Si", "Si", "C", "C", "C", "C", "C", "Si", "Si", "Si", "Si", "Si", "C", "C", "C", "C", "C", "Si", "Si", "Si", "Si", "Si", "C", "C", "C", "C", "C", "Si", "Si", "Si", "Si", "Si", "C", "C", "C", "C", "C", "Si", "Si", "Si", "Si", "Si", "C", "C", "C", "C", "C", "Si", "Si", "Si", "Si", "Si", "C", "C", "C", "C", "C", "Si", "Si", "Si", "Si", "Si", "Li", "Li", "Li", "Li", "Li", "Li", "Li", "Li", "Li", "Li", "Li", "Li", "Li", "Li", "Li", "Li", "Li", "Li", "Li", "Li", "Li", "Li"], "cartesian_positions_angstrom": [[-4.897, 3.83, -13.106], [-2.806, 2.047, -12.619], [-0.246, 5.536, -12.502], [-3.167, 7.072, -12.514], [-2.73, 4.55, -12.095], [-0.268, 2.856, -11.894], [2.918, 6.18, -11.02], [-1.276, 7.683, -10.41], [-4.466, 4.64, -10.42], [1.236, 4.584, -10.38], [-1.882, 1.577, -10.306], [-1.353, 4.629, -10.215], [-4.609, 3.098, -9.315], [-4.622, 6.142, -9.288], [1.52, 6.153, -9.281], [-1.521, 6.196, -9.233], [-1.544, 3.072, -9.203], [-3.077, 9.234, -8.199], [-3.077, 6.181, -8.192], [0.007, 3.045, -8.159], [-3.094, 3.099, -8.156], [0.004, 6.168, -8.139], [-3.081, 7.709, -7.099], [-3.088, 4.642, -7.089], [0.007, 4.607, -7.084], [0.004, 1.518, -7.084], [-3.081, 1.554, -7.072], [-1.541, 4.62, -5.994], [1.542, 4.62, -5.99], [-1.544, 7.7, -5.989], [-4.617, 4.619, -5.987], [-1.538, 1.541, -5.986], [-4.618, 3.08, -4.901], [1.539, 3.081, -4.903], [1.539, 6.158, -4.902], [-1.539, 3.082, -4.904], [-1.541, 6.159, -4.905], [0.0, 6.157, -3.81], [-3.079, 3.079, -3.81], [-3.079, 6.157, -3.81], [0.0, 0.0, -3.81], [0.0, 3.079, -3.81], [-3.079, 1.539, -2.721], [-3.079, 4.618, -2.721], [-3.079, 7.696, -2.721], [0.0, 1.539, -2.721], [0.0, 4.618, -2.721], [1.539, 4.618, -1.633], [-1.539, 1.539, -1.633], [-1.539, 4.618, -1.633], [-1.539, 7.696, -1.633], [-4.618, 4.618, -1.633], [1.539, 6.157, -0.544], [-1.539, 3.079, -0.544], [-1.539, 6.157, -0.544], [-4.618, 3.079, -0.544], [1.539, 3.079, -0.544], [-3.079, 6.157, 0.544], [0.0, 0.0, 0.544], [0.0, 3.079, 0.544], [0.0, 6.157, 0.544], [-3.079, 3.079, 0.544], [-3.079, 7.696, 1.633], [0.0, 1.539, 1.633], [0.0, 4.618, 1.633], [-3.079, 1.539, 1.633], [-3.079, 4.618, 1.633], [-1.539, 4.618, 2.721], [-1.539, 7.696, 2.721], [-4.618, 4.618, 2.721], [1.539, 4.618, 2.721], [-1.539, 1.539, 2.721], [-1.539, 6.157, 3.81], [-4.618, 3.079, 3.81], [1.539, 3.079, 3.81], [1.539, 6.157, 3.81], [-1.539, 3.079, 3.81], [-0.001, 3.076, 4.897], [0.002, 6.156, 4.894], [-3.077, 3.077, 4.897], [-3.08, 6.155, 4.897], [0.002, -0.0, 4.895], [-0.009, 4.616, 5.987], [-3.07, 7.699, 5.987], [-3.058, 1.537, 5.996], [-3.098, 4.612, 5.995], [-0.004, 1.536, 6.0], [1.539, 4.624, 7.056], [-1.561, 4.623, 7.062], [-1.516, 7.688, 7.062], [-1.526, 1.522, 7.095], [-4.634, 4.618, 7.09], [-1.537, 6.153, 8.139], [1.53, 3.089, 8.161], [-1.553, 3.079, 8.18], [-4.615, 3.068, 8.18], [1.552, 6.141, 8.205], [-3.059, 6.377, 9.229], [-0.006, 3.415, 9.23], [-3.092, 3.079, 9.255], [-0.033, 5.942, 9.266], [-3.055, 8.864, 9.286], [-1.417, 1.495, 10.056], [-4.707, 4.678, 10.284], [-1.948, 4.758, 11.15], [-0.764, 7.768, 11.324], [1.227, 4.091, 11.416], [-0.21, 0.19, 12.04], [-4.071, 4.258, 13.568], [-1.149, 2.716, 13.412], [-2.725, 6.998, 13.607], [0.191, 5.822, 13.491], [-0.437, 0.285, 15.128], [-3.51, 1.877, 15.204], [1.062, 3.501, 15.225], [-1.842, 4.909, 15.472], [0.445, 5.815, 17.175], [-2.745, 7.332, 17.053], [-1.208, 2.504, 16.983], [-4.31, 4.183, 16.918], [-2.006, 5.046, 18.888], [0.988, 3.29, 18.643], [-3.461, 2.082, 18.82], [-0.22, 0.328, 19.102]]}, "structure_relaxed_in_r2scan": {"lattice_angstrom": [[3.079, 6.157, 0.0], [-6.157, 3.079, 0.0], [-3.959, -1.326, 33.72]], "species": ["Li", "Li", "Li", "Li", "Si", "Li", "Li", "Si", "Si", "Si", "Si", "Si", "C", "C", "C", "C", "C", "Si", "Si", "Si", "Si", "Si", "C", "C", "C", "C", "C", "Si", "Si", "Si", "Si", "Si", "C", "C", "C", "C", "C", "Si", "Si", "Si", "Si", "Si", "C", "C", "C", "C", "C", "Si", "Si", "Si", "Si", "Si", "C", "C", "C", "C", "C", "Si", "Si", "Si", "Si", "Si", "C", "C", "C", "C", "C", "Si", "Si", "Si", "Si", "Si", "C", "C", "C", "C", "C", "Si", "Si", "Si", "Si", "Si", "C", "C", "C", "C", "C", "Si", "Si", "Si", "Si", "Si", "C", "C", "C", "C", "C", "Si", "Si", "Si", "Si", "Si", "Li", "Li", "Li", "Li", "Li", "Li", "Li", "Li", "Li", "Li", "Li", "Li", "Li", "Li", "Li", "Li", "Li", "Li", "Li", "Li", "Li", "Li"], "cartesian_positions_angstrom": [[-4.781, 4.171, -13.114], [-3.008, 2.019, -12.564], [-0.151, 5.463, -12.454], [-3.131, 7.006, -12.451], [-2.643, 4.489, -12.077], [-0.404, 2.754, -12.034], [2.915, 6.165, -11.072], [-1.302, 7.668, -10.375], [-4.522, 4.646, -10.467], [1.215, 4.577, -10.358], [-1.908, 1.576, -10.321], [-1.304, 4.615, -10.203], [-4.618, 3.105, -9.309], [-4.616, 6.131, -9.284], [1.524, 6.153, -9.289], [-1.525, 6.175, -9.212], [-1.541, 3.06, -9.192], [-3.08, 9.236, -8.202], [-3.082, 6.172, -8.184], [0.012, 3.029, -8.154], [-3.099, 3.1, -8.157], [0.009, 6.162, -8.137], [-3.079, 7.706, -7.094], [-3.088, 4.635, -7.077], [0.011, 4.6, -7.08], [0.002, 1.513, -7.07], [-3.08, 1.551, -7.068], [-1.539, 4.617, -5.994], [1.545, 4.617, -5.991], [-1.544, 7.698, -5.99], [-4.618, 4.614, -5.982], [-1.539, 1.539, -5.984], [-4.618, 3.077, -4.895], [1.54, 3.079, -4.898], [1.538, 6.155, -4.898], [-1.538, 3.08, -4.899], [-1.54, 6.157, -4.902], [0.0, 6.157, -3.81], [-3.079, 3.079, -3.81], [-3.079, 6.157, -3.81], [0.0, 0.0, -3.81], [0.0, 3.079, -3.81], [-3.079, 1.539, -2.721], [-3.079, 4.618, -2.721], [-3.079, 7.696, -2.721], [0.0, 1.539, -2.721], [0.0, 4.618, -2.721], [1.539, 4.618, -1.633], [-1.539, 1.539, -1.633], [-1.539, 4.618, -1.633], [-1.539, 7.696, -1.633], [-4.618, 4.618, -1.633], [1.539, 6.157, -0.544], [-1.539, 3.079, -0.544], [-1.539, 6.157, -0.544], [-4.618, 3.079, -0.544], [1.539, 3.079, -0.544], [-3.079, 6.157, 0.544], [0.0, 0.0, 0.544], [0.0, 3.079, 0.544], [0.0, 6.157, 0.544], [-3.079, 3.079, 0.544], [-3.079, 7.696, 1.633], [0.0, 1.539, 1.633], [0.0, 4.618, 1.633], [-3.079, 1.539, 1.633], [-3.079, 4.618, 1.633], [-1.539, 4.618, 2.721], [-1.539, 7.696, 2.721], [-4.618, 4.618, 2.721], [1.539, 4.618, 2.721], [-1.539, 1.539, 2.721], [-1.539, 6.157, 3.81], [-4.618, 3.079, 3.81], [1.539, 3.079, 3.81], [1.539, 6.157, 3.81], [-1.539, 3.079, 3.81], [-0.001, 3.078, 4.898], [0.001, 6.159, 4.895], [-3.078, 3.078, 4.896], [-3.081, 6.158, 4.896], [0.001, 0.004, 4.894], [-0.01, 4.621, 5.983], [-3.067, 7.705, 5.98], [-3.056, 1.541, 5.991], [-3.102, 4.614, 5.987], [-0.003, 1.539, 5.994], [1.543, 4.63, 7.053], [-1.566, 4.626, 7.056], [-1.516, 7.695, 7.06], [-1.521, 1.529, 7.098], [-4.639, 4.623, 7.094], [-1.542, 6.159, 8.118], [1.528, 3.101, 8.139], [-1.552, 3.092, 8.182], [-4.616, 3.068, 8.186], [1.561, 6.146, 8.192], [-3.069, 6.342, 9.236], [0.002, 3.426, 9.233], [-3.091, 3.09, 9.269], [-0.032, 5.982, 9.25], [-3.056, 8.862, 9.313], [-1.385, 1.513, 10.145], [-4.735, 4.677, 10.443], [-2.017, 4.745, 11.173], [-0.656, 7.753, 11.343], [1.063, 4.145, 11.403], [-0.158, 0.021, 12.027], [-4.055, 4.181, 13.526], [-1.075, 2.663, 13.292], [-2.741, 6.906, 13.547], [0.239, 5.846, 13.545], [-0.402, 0.253, 15.186], [-3.519, 1.896, 15.188], [1.082, 3.475, 15.161], [-1.827, 4.862, 15.45], [0.398, 5.797, 17.246], [-2.715, 7.263, 17.141], [-1.177, 2.487, 17.0], [-4.278, 4.262, 17.026], [-2.043, 5.05, 19.148], [0.938, 3.339, 18.735], [-3.379, 2.11, 18.861], [-0.151, 0.283, 19.187]]}}], "notes_on_the_results": {"notes": ["the search could add or remove atoms at the chemical potentials given, as if from a reservoir, and the interface energy includes what that gained; had the two crystals been their only source, with pure elements left over, the same cells would give 1.53 J/m², or less if those elements reacted in turn", "in cell 2 the thin contact has sheared, changed its structure or lost its order, as most atoms in its middle have left its crystal's sites, and the interface energy includes what that gained"]}, "run_times": ["structure search with the learned potential PET-MAD, 3 runs (124 to 196 atoms): 524 to 762 s each on 16 vCPUs (Intel Xeon).", "r²SCAN relaxation in our DFT code, 3 runs (124 to 196 atoms): 67 to 238 s each on 16 vCPUs (AMD EPYC, Intel Xeon).", "r²SCAN single point in our DFT code (196 atoms): 632 s on 16 vCPUs (Intel Xeon).", "r²SCAN single point in our DFT code, 2 runs (124 to 148 atoms): 35 to 47 s each on 16 vCPUs (AMD EPYC)."]}